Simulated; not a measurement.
{"material": "amorphous Ge₁₇In₁₇Ga₁₄Te₅₂", "family": "infrared chalcogenide glasses", "design": {"base": "Te", "second": "Ge", "second_percent": 17, "third": "In", "third_percent": 17, "fourth": "Ga", "fourth_percent": 14}, "nominal_atomic_percent": {"Ga": 14.0, "Ge": 17.0, "In": 17.0, "Te": 52.0}, "method": "One cell of this glass, which learned potentials quenched from the melt and DFT then relaxed. One cell's values scatter about the glass's. The melts were cooled under a load, which was chosen to bring six trial glasses near their measured densities. So fast a quench leaves more disorder than a real glass has, and the composition may really crystallise or unmix. VASP then calculated the cells in r²SCAN+rVV10 at one k-point, without spin. A cell counts as relaxed if no force is over 0.15 eV/Å. A learned potential proposes how the ions follow a strain or a field, and directions in which it slides are pinned. That can leave one cell's modulus a fifth too high. The moduli are Voigt's averages, an upper bound. Neighbours are counted within 0.4 Å of the sum of their covalent radii but not across four-membered rings, and their means are over the atoms. The mean bond length averages each kind of bond's median. The formation energy is from the elements' crystals and molecules, whose runs had their own cutoff and k-meshes, with no correction. The electrons' responses are plain r²SCAN's. The spectrum is of independent electrons on a finer mesh, with the empty bands raised by HSE06's shift. Tauc's line is fitted where α is 100,000 to 400,000 per cm. The index is at 1550 nm, from that spectrum alone. The index leaves out the defects' absorption, below the Tauc gap or under 0.25 eV in r²SCAN. A nearly gapless cell's index can be a fifth from the others'.", "check_against_measurements": {"summary": "Against measurements on chalcogenide films and glasses, this method's mean error, and its root-mean-square error in a change, were: density 3% low and 4% (32 cases, and 1 with no value); Young's modulus 14% low and 20% (32 cases); index 7% high and 11% (18 cases); dielectric constant κ 4% high and 24% (8 cases, and 2 with no value); Tauc gap 22% low and 29% (27 cases). Over amorphous materials of all sorts, they were 1% high and 2% for 50 bond lengths, and 1% high and 13% for 53 coordination numbers. Between like materials the Tauc gap did no better than predicting no change. There were too few cases to judge dielectric constant κ. No formation energy or thermal conductivity was compared.", "properties": {"density": {"bar": "met", "least_change_taken_as_resolved": "10%"}, "Young's modulus": {"bar": "missed, with an error in a change of 20%, against a bar of 13% and 44% for predicting no change", "least_change_taken_as_resolved": "22%"}, "refractive index": {"bar": "missed, with an error in a change of 11%, against a bar of 3.5% and 22% for predicting no change", "least_change_taken_as_resolved": "13%"}, "mean bond length": {"bar": "missed, with an error in a change of 2.7% among films, against a bar of 2% and 22% for predicting no change", "least_change_taken_as_resolved": "4%"}, "mean coordination number": {"bar": "missed, with an error in a change of 13% (15% among films), against a bar of 10% and 69% for predicting no change", "least_change_taken_as_resolved": "17%"}}, "failed": {"Tauc gap, between like materials": "an error in a change of 29%, against a bar of 9% and 24% for predicting no change"}}, "atoms_in_the_cell": {"Ga": 14, "Ge": 17, "In": 18, "Te": 53}, "density_g_per_cm3": 5.573, "youngs_modulus_gpa": 30.756, "mean_coordination": 3.255, "mean_bond_length_angstrom": 2.756, "formation_energy_ev_per_atom": -0.185, "bulk_modulus_gpa": 23.811, "shear_modulus_gpa": 11.97, "failures": [], "structure_from_the_learned_potential": {"cubic_cell_side_angstrom": 14.84, "positions_angstrom": {"Ga": [[10.447, 10.693, 1.717], [13.644, 0.959, 8.397], [12.538, 0.293, 12.195], [8.729, 8.844, 7.388], [3.24, 10.395, 7.405], [10.461, 4.154, 12.17], [4.791, 6.948, 7.668], [3.497, 12.072, 13.872], [12.552, 11.29, 13.234], [10.899, 7.709, 14.263], [13.812, 1.486, 4.164], [6.013, 5.519, 1.567], [8.777, 1.575, 9.881], [11.487, 8.124, 10.159]], "Ge": [[8.697, 13.267, 2.634], [6.918, 2.762, 10.93], [11.347, 1.623, 3.813], [2.591, 13.078, 10.066], [10.447, 12.115, 9.061], [2.171, 11.264, 3.09], [12.327, 4.493, 6.533], [0.538, 4.072, 9.457], [2.931, 7.929, 0.584], [13.852, 2.437, 6.451], [1.017, 6.502, 1.328], [6.894, 13.391, 11.228], [7.186, 3.608, 6.028], [5.011, 13.228, 9.531], [7.195, 1.4, 1.856], [8.996, 5.724, 9.181], [3.032, 4.58, 13.167]], "In": [[6.418, 9.532, 0.828], [2.892, 3.116, 2.721], [13.327, 13.403, 1.71], [6.204, 11.363, 5.462], [2.793, 8.426, 10.874], [4.859, 4.061, 9.97], [14.52, 12.027, 5.998], [2.844, 1.122, 6.921], [0.023, 7.609, 7.761], [8.161, 5.872, 5.075], [10.152, 0.629, 5.944], [12.037, 9.075, 5.348], [0.293, 2.761, 0.218], [14.412, 8.802, 1.406], [9.524, 4.237, 1.413], [6.383, 1.659, 4.386], [5.945, 14.383, 0.334], [8.808, 11.062, 11.949]], "Te": [[1.012, 14.195, 8.211], [2.345, 9.656, 13.428], [0.306, 14.157, 3.69], [8.238, 6.694, 2.391], [10.095, 1.492, 12.228], [4.035, 9.266, 2.587], [13.091, 0.834, 14.759], [0.447, 5.323, 13.756], [8.818, 8.408, 9.985], [13.618, 2.122, 10.704], [7.975, 4.954, 11.956], [8.498, 8.411, 13.699], [3.098, 2.335, 14.777], [0.08, 3.58, 2.923], [5.6, 10.89, 8.493], [3.409, 13.484, 1.224], [10.404, 12.207, 14.407], [1.601, 10.689, 9.491], [8.117, 10.459, 2.933], [6.912, 3.44, 0.206], [9.853, 1.204, 1.585], [2.493, 2.954, 10.947], [6.162, 11.709, 13.845], [11.944, 13.89, 7.514], [3.045, 12.168, 5.513], [10.992, 4.187, 4.079], [5.819, 0.797, 12.37], [1.411, 3.534, 6.744], [11.589, 5.379, 10.023], [3.693, 0.802, 4.161], [12.918, 12.798, 11.162], [11.27, 12.54, 3.481], [0.584, 6.729, 10.368], [0.276, 9.542, 4.058], [9.318, 2.889, 7.594], [9.47, 11.151, 6.587], [4.433, 5.257, 3.557], [14.537, 11.43, 0.145], [11.613, 8.364, 1.894], [11.536, 5.077, 14.397], [10.256, 6.849, 6.668], [5.185, 7.035, 10.282], [4.857, 4.305, 7.142], [2.097, 13.783, 12.46], [12.662, 8.709, 12.537], [5.214, 7.09, 14.399], [2.664, 7.996, 6.517], [12.863, 9.564, 8.417], [14.017, 6.276, 5.483], [5.283, 0.592, 8.115], [8.388, 13.996, 9.028], [6.513, 8.125, 6.07], [7.784, 14.089, 5.099]]}}, "structure_relaxed_by_dft": {"cubic_cell_side_angstrom": 14.872, "positions_angstrom": {"Ga": [[10.567, 10.709, 1.803], [13.668, 0.883, 8.249], [12.591, 0.446, 12.179], [8.697, 8.898, 7.406], [3.195, 10.367, 7.423], [10.461, 4.274, 12.16], [4.735, 6.918, 7.643], [3.661, 11.98, 13.901], [12.542, 11.399, 13.28], [11.029, 7.739, 14.256], [13.819, 1.478, 4.065], [5.974, 5.406, 1.596], [8.774, 1.603, 9.933], [11.409, 8.218, 10.178]], "Ge": [[8.748, 13.227, 2.687], [6.875, 2.775, 10.934], [11.314, 1.624, 3.791], [2.572, 13.083, 10.086], [10.541, 12.111, 9.123], [2.102, 11.268, 3.134], [12.321, 4.445, 6.546], [0.549, 3.978, 9.307], [3.002, 8.049, 0.807], [13.869, 2.412, 6.344], [1.084, 6.584, 1.483], [6.821, 13.324, 11.293], [7.215, 3.634, 6.045], [4.989, 13.233, 9.524], [7.223, 1.395, 1.818], [8.834, 5.819, 9.185], [3.46, 4.603, 13.297]], "In": [[6.701, 9.279, 1.067], [2.849, 3.137, 2.897], [13.41, 13.58, 1.633], [6.093, 11.391, 5.393], [2.686, 8.403, 10.934], [4.686, 4.012, 10.113], [14.463, 12.074, 6.012], [2.871, 1.105, 6.983], [14.798, 7.594, 7.764], [8.169, 5.912, 5.042], [10.11, 0.641, 5.963], [11.863, 9.33, 5.32], [0.509, 2.886, 0.082], [14.48, 8.873, 1.455], [9.601, 4.253, 1.327], [6.409, 1.689, 4.36], [5.977, 14.359, 0.301], [8.778, 10.995, 12.094]], "Te": [[1.002, 14.181, 8.189], [2.378, 9.642, 13.508], [0.323, 14.172, 3.708], [8.139, 6.733, 2.324], [10.122, 1.617, 12.284], [4.169, 9.399, 2.73], [13.231, 1.026, 14.716], [0.911, 5.557, 13.833], [8.716, 8.502, 10.015], [13.412, 2.243, 10.441], [7.942, 4.998, 11.955], [8.589, 8.286, 13.708], [3.326, 2.408, 0.123], [0.044, 3.609, 2.798], [5.575, 10.868, 8.483], [3.439, 13.407, 1.212], [10.351, 12.164, 14.481], [1.556, 10.675, 9.514], [8.346, 10.494, 3.183], [6.909, 3.417, 0.152], [9.891, 1.191, 1.525], [2.345, 2.66, 10.745], [6.323, 11.623, 14.062], [11.932, 13.874, 7.451], [3.012, 12.173, 5.549], [10.945, 4.21, 4.092], [5.836, 0.777, 12.385], [1.423, 3.472, 6.578], [11.47, 5.506, 9.954], [3.726, 0.784, 4.195], [12.966, 12.945, 11.237], [11.386, 12.678, 3.456], [0.525, 6.612, 10.347], [0.195, 9.612, 4.145], [9.367, 2.924, 7.633], [9.444, 11.25, 6.678], [4.473, 5.252, 3.667], [14.572, 11.509, 0.128], [11.688, 8.349, 1.905], [11.704, 5.114, 14.311], [10.283, 6.959, 6.604], [5.083, 6.997, 10.256], [4.897, 4.274, 7.238], [2.29, 13.766, 12.529], [12.705, 8.836, 12.488], [4.971, 6.796, 14.442], [2.59, 7.973, 6.504], [12.772, 9.591, 8.351], [14.057, 6.204, 5.49], [5.351, 0.551, 8.091], [8.442, 14.01, 9.202], [6.467, 8.15, 6.077], [7.746, 14.114, 5.121]]}}, "run_times": ["melt and quench on a learned NEP in LAMMPS, and an anneal on PET-MAD-S 1.6, 6 runs (98 to 102 atoms): 704 to 1,398 s each on 4 vCPUs (AMD EPYC, Intel Xeon).", "r²SCAN+rVV10 relaxation in VASP, 6 runs (98 to 102 atoms): 615 to 1,875 s each on 16 vCPUs (AMD EPYC, Intel Xeon).", "r²SCAN response to a field in VASP, 3 runs (98 to 102 atoms): 3,408 to 3,799 s each on 16 vCPUs (AMD EPYC).", "r²SCAN+rVV10 force constants in VASP, 3 runs (98 to 102 atoms): 780 to 1,058 s each on 16 vCPUs (AMD EPYC).", "r²SCAN+rVV10 elastic constants in VASP, 6 runs (98 to 102 atoms): 712 to 1,709 s each on 16 vCPUs (AMD EPYC).", "HSE06 levels in VASP, 4 runs (98 to 102 atoms): 191 to 453 s each on 16 vCPUs (AMD EPYC, Intel Xeon).", "r²SCAN optical spectrum in VASP, 4 runs (98 to 102 atoms): 421 to 755 s each on 16 vCPUs (AMD EPYC).", "r²SCAN response to a field in VASP, with no result: 76 s on 16 vCPUs (AMD EPYC)."]}